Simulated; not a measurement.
{"formula": "Ba2Ag6Ga3", "space_group": "P-62m", "property": "plasma frequency and Fermi velocity", "method": {"name": "r²SCAN", "program": "The DFT code and BoltzTraP2 26.3.1", "known_error": "In our tests on 28 metals, its plasma frequencies missed the measured ones by 13% in the median and were mostly too high, most of all in the magnets Fe and FeSn, at 1.7 and 2.6 times the measured."}, "notes": ["BoltzTraP2 interpolated the bands from 450 irreducible k-points. The sums over the Fermi surface are at 300 K, without spin–orbit coupling. The plasma frequency is Drude's, unscreened. All electrons are taken to have one mean free path λ, which isn't calculated. Correlations that make electrons heavier are left out."], "values": {"plasma_frequency_eV": 3.7, "rms_fermi_velocity_1e5_m_per_s": 4.4, "resistivity_times_mean_free_path_1e-16_ohm_m2": 19.3, "lowest_plasma_frequency_eV": 3.69, "highest_plasma_frequency_eV": 3.71, "resistivity_times_mean_free_path_along_best_axis_1e-16_ohm_m2": 18.5, "resistivity_times_mean_free_path_along_worst_axis_1e-16_ohm_m2": 19.7}, "structure": {"cell": {"a": 8.054, "c": 4.641}, "sites": [["Ba", "2c", "1/3", "2/3", 0], ["Ag", "3f", 0.1981, 0, 0], ["Ag", "3g", 0.7028, 0, 0.5], ["Ga", "3g", 0.3577, 0, 0.5]], "relaxed_in": "r²SCAN", "starting_structure": "a calculated one from the Alexandria database"}, "ground_state": {"method": "r²SCAN", "program": "dft", "energy_above_hull_meV_per_atom": 91, "magnetic_order": "none"}, "notes_on_the_results": {"notes": ["The plasma frequency is 3.69 eV in the ab plane and 3.71 along c, with a root mean square of 3.70. On their own k-mesh, these sums have 0.64 states per eV and atom at the Fermi level.", "The resistivity times λ is 19.7 × 10⁻¹⁶ Ω m² in the ab plane and 18.5 along c, with a harmonic mean of 19.3."]}, "run_times": {"this_property": ["r²SCAN single point with band energies (11 atoms, 225 k-points, bands at 42 k-points): 43 s on 4 vCPUs (Intel Xeon).", "r²SCAN single point with band energies, 6 runs (11 atoms, 225 k-points): from 13 s (bands at 209 k-points) to 51 s (bands at 320 k-points) on 16 vCPUs, summing to 2.7 min.", "BoltzTraP2, band interpolation and Boltzmann transport, 4 runs (11 atoms, 7 bands): from 5 s (42 irreducible k-points) to 7 s (450 irreducible k-points) on 4 vCPUs (AMD EPYC), summing to 23 s.", "Together these used 48 vCPU-minutes."]}}